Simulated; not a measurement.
{"formula": "Dy6FeTe2", "space_group": "P-62m", "property": "Raman spectrum", "method": {"name": "harmonic modes at Γ, from force constants by displacements in r²SCAN+rVV10", "program": "Our DFT code, with our own scripts for the modes and their symmetries", "known_error": "In our tests on 8 metals, half of 23 measured Raman lines were met within 2.1%, but three were 13 to 15% off."}, "notes": ["Only a few kinds of bond are examined in naming a mode's motion, so it may also stretch others.", "The lines' areas aren't calculated.", "Scattering by magnons is left out.", "The k-points can move a metal's low modes far: in our tests a denser mesh raised one by half in one metal, and made a large imaginary one real in another.", "Our tests of these vibrations against measurement had no crystal with a partly filled 4f shell in the core.", "The values leave out spin–orbit coupling.", "The remaining notes are on the crystal's structure and ground state.", "Dy is calculated as trivalent, with its 4f electrons held in the core, so their moment and levels are left out. Its PAW file is pslibrary's, regenerated with an added f projector that was set by agreement with VASP.", "The ground state's values with spin–orbit coupling are our DFT code's without it, plus the changes that VASP finds in r²SCAN, since our DFT code can't add it with our PAW files that hold 4f electrons in the core.", "r²SCAN+rVV10 can give a metal moments that are too large, or that the real one lacks, and can choose the wrong order."], "caution": "Some of these results are doubtful; see the notes after them.", "structure": {"cell": {"a": 8.253, "c": 3.996}, "sites": [["Dy", "3f", 0.4004, 0, 0], ["Dy", "3g", 0.7622, 0, 0.5], ["Fe", "1a", 0, 0, 0], ["Te", "2d", "1/3", "2/3", 0.5]], "relaxed_in": "r²SCAN+rVV10", "starting_structure": "a measured one from the Crystallography Open Database"}, "values": {"lines_allowed_by_symmetry": 10, "strongest_line_cm-1": null, "strongest_line_percent_of_area": null, "strongest_line_efficiency_1e-9_per_cm_per_sr": null, "total_efficiency_1e-9_per_cm_per_sr": null, "lines": [{"frequency_cm-1": 60, "symmetry": "E′", "kinetic_energy_and_motion": "Dy 64%, Te 18%, Fe 18%"}, {"frequency_cm-1": 75, "symmetry": "E′", "kinetic_energy_and_motion": "Dy 85%"}, {"frequency_cm-1": 83, "symmetry": "A1′", "kinetic_energy_and_motion": "Dy 100%"}, {"frequency_cm-1": 84, "symmetry": "E″", "kinetic_energy_and_motion": "Dy 100%"}, {"frequency_cm-1": 95, "symmetry": "E″", "kinetic_energy_and_motion": "Dy 100%"}, {"frequency_cm-1": 99, "symmetry": "E′", "kinetic_energy_and_motion": "Dy 76%, Te 22%"}, {"frequency_cm-1": 124, "symmetry": "E′", "kinetic_energy_and_motion": "Te 60%, Dy 30%; stretches Dy–Te"}, {"frequency_cm-1": 127, "symmetry": "A1′", "kinetic_energy_and_motion": "Dy 100%"}, {"frequency_cm-1": 131, "symmetry": "E′", "kinetic_energy_and_motion": "Te 66%, Dy 33%; stretches Dy–Te"}, {"frequency_cm-1": 153, "symmetry": "E′", "kinetic_energy_and_motion": "Fe 60%, Dy 36%"}], "optical_modes_by_where_symmetry_allows_them": {"Raman": "2A1′ + 2E″", "infrared": "3A2″", "Raman and infrared": "6E′", "neither Raman nor infrared": "A1″ + 2A2′"}}, "ground_state": {"method": "r²SCAN+rVV10", "program": "our DFT code", "energy_above_hull_meV_per_atom": 3, "magnetic_order_without_4f_moments": "ferromagnetic"}, "notes_on_the_results": {"notes": ["In r²SCAN+rVV10 the crystal has no gap, so any laser would be in resonance.", "A separate calculation of its harmonic spectrum, by frozen waves, found no imaginary mode at its own wavevectors.", "The remaining notes are on the crystal's structure and ground state.", "Its lanthanide's own metal may have a lower magnetic order or stacking than we have counted, which could raise the energy above the hull slightly."]}, "run_times": {"this_property": ["Our DFT code, r²SCAN+rVV10 finite-difference Γ-point phonons with their ground state (9 atoms, 468 k-points, spin-polarised): 21 min on 16 vCPUs (Intel Xeon)."]}}